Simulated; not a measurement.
{"material": "amorphous Si₆₅Zr₁₉Mg₁₆ oxynitride with 53% N", "family": "silicate glasses and oxynitrides", "design": {"base": "Si", "second": "Mg", "second_percent": 16, "third": "Zr", "third_percent": 19, "fourth": null, "fourth_percent": 0, "nitrogen": 53}, "nominal_atomic_percent": {"Mg": 6.52, "N": 31.41, "O": 27.85, "Si": 26.48, "Zr": 7.74}, "method": "One cell of this glass, which learned potentials quenched from the melt and DFT then relaxed. One cell's values scatter about the glass's. Springs kept the hot anions from pairing. So fast a quench leaves more disorder than a real glass has, and the composition may really crystallise or unmix. VASP then calculated the cells in r²SCAN+rVV10 at one k-point, without spin. A cell counts as relaxed if no force is over 0.15 eV/Å. A learned potential proposes how the ions follow a strain or a field, and directions in which it slides are pinned. That can leave one cell's modulus a fifth too high. The moduli are Voigt's averages, an upper bound. Neighbours are counted within 1.32 times the cation's usual distance to its three nearest anions, and their means are over the cations. The mean bond length averages each kind of bond's median. The formation energy is from the elements' crystals and molecules, whose runs had their own cutoff and k-meshes, with no correction. The electrons' responses are plain r²SCAN's. The spectrum is of independent electrons on a finer mesh, with the empty bands raised by HSE06's shift. Tauc's line is fitted where α is 30,000 to 200,000 per cm, and no gap is given where it ends well below the cells' lowest transitions. The index is at 633 nm, from ε∞ in a finite field, with that spectrum's dispersion.", "check_against_measurements": {"summary": "Against measurements on dense films and bulk glasses of oxides and oxynitrides, this method's mean error, and its root-mean-square error in a change, were: density 1% low and 5% (45 cases); Young's modulus 18% low and 21% (29 cases); index 1% high and 3% (34 cases); dielectric constant κ 3% low and 37% (76 cases); Tauc gap 13% low and 23% (31 cases, and 1 with no value). Over amorphous materials of all sorts, they were 1% high and 2% for 50 bond lengths, and 1% high and 13% for 53 coordination numbers. No formation energy or thermal conductivity was compared.", "properties": {"density": {"bar": "met", "least_change_taken_as_resolved": "12%"}, "Young's modulus": {"bar": "missed, with an error in a change of 21% (23% among films), against a bar of 11% and 64% for predicting no change", "least_change_taken_as_resolved": "26%"}, "refractive index": {"bar": "missed, with an error in a change of 4.1% among films, against a bar of 3.5% and 19% for predicting no change", "least_change_taken_as_resolved": "7%"}, "dielectric constant κ": {"bar": "missed, with an error in a change of 37% (45% among films), against a bar of 15% and 90% for predicting no change", "least_change_taken_as_resolved": "45%"}, "Tauc gap": {"bar": "missed, with an error in a change of 23%, against a bar of 9% and 39% for predicting no change", "least_change_taken_as_resolved": "26%"}, "mean bond length": {"bar": "missed, with an error in a change of 2.7% among films, against a bar of 2% and 22% for predicting no change", "least_change_taken_as_resolved": "4%"}, "mean coordination number": {"bar": "missed, with an error in a change of 13% (15% among films), against a bar of 10% and 69% for predicting no change", "least_change_taken_as_resolved": "17%"}}}, "atoms_in_the_cell": {"Mg": 6, "N": 32, "O": 28, "Si": 27, "Zr": 8}, "density_g_per_cm3": 3.405, "youngs_modulus_gpa": 156.225, "mean_coordination": 4.463, "mean_bond_length_angstrom": 1.865, "formation_energy_ev_per_atom": -2.044, "static_dielectric_constant": 9.871, "refractive_index": 1.962, "tauc_gap_ev": 3.883, "bulk_modulus_gpa": 107.284, "shear_modulus_gpa": 62.127, "electronic_dielectric_constant": 3.717, "hse06_gap_between_levels_at_gamma_ev": 3.878, "failures": [], "structure_from_the_learned_potential": {"cubic_cell_side_angstrom": 10.758, "positions_angstrom": {"Mg": [[7.288, 2.129, 4.377], [9.502, 8.092, 6.823], [1.94, 2.225, 4.748], [4.28, 0.714, 5.636], [10.095, 5.331, 1.364], [7.891, 3.916, 7.227]], "N": [[5.888, 3.794, 7.2], [2.34, 3.71, 3.479], [8.585, 1.665, 9.3], [4.652, 4.873, 4.709], [3.581, 4.763, 8.441], [5.733, 9.86, 5.081], [6.382, 9.337, 2.06], [3.882, 9.22, 3.06], [8.613, 3.52, 5.341], [8.779, 7.714, 8.725], [2.771, 7.755, 0.688], [0.128, 0.84, 10.529], [7.331, 0.202, 7.181], [9.862, 10.187, 8.374], [4.337, 0.21, 7.568], [3.566, 10.07, 10.25], [7.919, 3.329, 2.842], [1.036, 5.526, 7.835], [0.393, 3.263, 9.159], [3.261, 2.854, 6.272], [0.008, 1.514, 4.657], [7.994, 6.307, 0.423], [7.068, 1.749, 0.841], [5.59, 7.45, 10.558], [5.849, 4.608, 10.051], [3.18, 6.397, 3.076], [1.915, 5.842, 5.341], [5.512, 7.444, 3.982], [8.946, 4.962, 8.53], [1.028, 10.495, 2.453], [5.467, 6.495, 7.775], [3.365, 7.853, 8.71]], "O": [[9.603, 1.799, 6.991], [10.115, 6.397, 5.817], [1.078, 9.104, 9.587], [0.399, 3.708, 6.09], [5.912, 8.962, 8.208], [10.44, 5.883, 10.238], [7.204, 5.541, 4.244], [3.745, 7.772, 5.72], [0.652, 6.745, 2.124], [9.696, 8.778, 0.285], [1.34, 2.343, 1.485], [3.615, 2.04, 9.458], [9.677, 5.399, 3.347], [1.802, 0.577, 8.403], [9.586, 1.13, 2.036], [7.755, 8.567, 5.95], [5.791, 5.59, 1.937], [10.356, 9.046, 5.206], [7.797, 9.963, 10.253], [9.193, 8.347, 3.003], [5.515, 2.176, 5.031], [9.497, 3.186, 0.574], [2.744, 0.415, 4.472], [6.028, 0.783, 9.477], [1.848, 8.521, 4.066], [3.93, 3.011, 1.312], [8.121, 0.282, 4.574], [2.11, 4.923, 1.049]], "Si": [[8.847, 6.277, 9.613], [2.334, 10.03, 3.426], [0.463, 0.974, 1.448], [0.566, 5.344, 6.203], [0.579, 10.604, 9.221], [10.006, 2.611, 5.632], [5.281, 4.844, 8.363], [5.072, 7.705, 8.937], [8.452, 2.392, 1.631], [10.074, 2.319, 10.009], [4.849, 3.435, 5.854], [6.277, 5.923, 0.371], [3.398, 0.46, 8.93], [5.591, 9.139, 3.525], [2.199, 6.482, 1.643], [7.47, 0.821, 10.282], [2.554, 8.6, 9.993], [8.449, 4.491, 3.932], [2.957, 5.065, 4.198], [5.714, 5.769, 3.588], [8.826, 0.741, 7.88], [2.444, 3.495, 1.85], [9.1, 9.1, 9.559], [7.308, 10.13, 5.648], [5.863, 10.627, 8.069], [3.417, 7.782, 4.064], [10.618, 4.846, 8.911]], "Zr": [[10.082, 10.59, 3.928], [2.347, 3.251, 8.061], [4.573, 8.932, 0.944], [2.96, 6.379, 7.316], [8.104, 8.31, 1.379], [5.85, 7.692, 6.053], [10.669, 7.317, 3.982], [5.224, 2.715, 10.694]]}}, "structure_relaxed_by_dft": {"cubic_cell_side_angstrom": 10.725, "positions_angstrom": {"Mg": [[7.273, 2.125, 4.357], [9.467, 8.06, 6.798], [1.939, 2.202, 4.717], [4.276, 0.708, 5.599], [9.985, 5.337, 1.362], [7.867, 3.885, 7.218]], "N": [[5.868, 3.744, 7.195], [2.302, 3.709, 3.46], [8.541, 1.671, 9.282], [4.604, 4.867, 4.731], [3.563, 4.74, 8.391], [5.715, 9.841, 5.067], [6.38, 9.323, 2.049], [3.886, 9.21, 3.024], [8.589, 3.525, 5.336], [8.732, 7.688, 8.689], [2.765, 7.753, 0.691], [0.113, 0.833, 10.489], [7.298, 0.205, 7.166], [9.829, 10.164, 8.335], [4.32, 0.215, 7.536], [3.539, 10.054, 10.204], [7.878, 3.35, 2.832], [1.026, 5.55, 7.819], [0.401, 3.258, 9.139], [3.242, 2.812, 6.242], [0.014, 1.525, 4.638], [7.984, 6.273, 0.437], [7.038, 1.727, 0.865], [5.59, 7.423, 10.533], [5.822, 4.591, 10.032], [3.195, 6.367, 3.053], [1.844, 5.849, 5.288], [5.453, 7.436, 3.964], [8.921, 4.94, 8.514], [1.025, 10.451, 2.425], [5.479, 6.454, 7.755], [3.366, 7.81, 8.689]], "O": [[9.569, 1.796, 6.975], [10.042, 6.368, 5.812], [1.083, 9.077, 9.501], [0.402, 3.695, 6.118], [5.886, 8.926, 8.175], [10.418, 5.877, 10.214], [7.147, 5.539, 4.283], [3.737, 7.735, 5.712], [0.659, 6.671, 2.116], [9.69, 8.74, 0.274], [1.34, 2.341, 1.45], [3.616, 2.05, 9.424], [9.61, 5.418, 3.344], [1.788, 0.62, 8.363], [9.56, 1.135, 2.037], [7.741, 8.546, 5.919], [5.792, 5.577, 1.948], [10.355, 9.013, 5.208], [7.775, 9.921, 10.23], [9.199, 8.339, 2.996], [5.501, 2.171, 5.003], [9.457, 3.191, 0.58], [2.745, 0.407, 4.442], [6.001, 0.769, 9.464], [1.866, 8.479, 4.035], [3.939, 2.939, 1.348], [8.112, 0.289, 4.563], [2.194, 4.902, 1.0]], "Si": [[8.817, 6.261, 9.59], [2.337, 9.992, 3.391], [0.467, 0.969, 1.432], [0.537, 5.337, 6.203], [0.574, 10.582, 9.176], [9.978, 2.612, 5.62], [5.265, 4.81, 8.348], [5.071, 7.659, 8.918], [8.421, 2.389, 1.645], [10.033, 2.325, 9.982], [4.824, 3.416, 5.845], [6.268, 5.899, 0.381], [3.385, 0.472, 8.891], [5.585, 9.13, 3.512], [2.209, 6.452, 1.621], [7.446, 0.808, 10.273], [2.547, 8.572, 9.953], [8.396, 4.499, 3.941], [2.919, 5.059, 4.182], [5.658, 5.754, 3.595], [8.786, 0.747, 7.863], [2.449, 3.48, 1.834], [9.081, 9.068, 9.518], [7.284, 10.11, 5.63], [5.837, 10.591, 8.047], [3.462, 7.757, 4.031], [10.593, 4.84, 8.893]], "Zr": [[10.069, 10.552, 3.926], [2.33, 3.221, 8.021], [4.57, 8.927, 0.925], [2.943, 6.368, 7.284], [8.102, 8.294, 1.382], [5.846, 7.65, 6.046], [10.673, 7.27, 3.988], [5.215, 2.687, 10.664]]}}, "run_times": ["melt and quench on the learned potential PET-MAD-S 1.6 (with VASP's single points, to correct its pressure), 6 runs (95 to 103 atoms): 3,046 to 8,708 s each on 4 vCPUs (AMD EPYC, Intel Xeon).", "r²SCAN+rVV10 relaxation in VASP, 6 runs (95 to 103 atoms): 302 to 521 s each on 16 vCPUs (AMD EPYC, Intel Xeon).", "r²SCAN response to a field in VASP, 4 runs (101 to 103 atoms): 626 to 1,457 s each on 16 vCPUs (AMD EPYC, Intel Xeon).", "r²SCAN+rVV10 force constants in VASP, 4 runs (101 to 103 atoms): 419 to 707 s each on 16 vCPUs (AMD EPYC, Intel Xeon).", "r²SCAN+rVV10 elastic constants in VASP, 6 runs (95 to 103 atoms): 604 to 907 s each on 16 vCPUs (AMD EPYC, Intel Xeon).", "HSE06 levels in VASP, 4 runs (101 to 103 atoms): 98 to 171 s each on 16 vCPUs (AMD EPYC, Intel Xeon).", "r²SCAN optical spectrum in VASP, 4 runs (101 to 103 atoms): 503 to 692 s each on 16 vCPUs (AMD EPYC, Intel Xeon)."]}